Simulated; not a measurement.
{"formula": "CaMoO3", "space_group": "Pnma", "property": "lattice thermal conductivity", "of": {"temperature_K": 600}, "method": {"name": "the phonons' Boltzmann equation with three-phonon, four-phonon and isotope scattering but none by spins, and wave-like tunnelling between branches, on forces from r²SCAN+U", "program": "The DFT code, phono3py 4.13 and FourPhonon 1.3, with our own scripts for the force constants", "known_error": "Our test against measurement left out runs that failed such a check."}, "notes": ["The forces are those of the antiferromagnetic state that was calculated, at 0 K. Heat that the spins carry is left out, and so is their scattering of phonons. That scattering would lower the lattice's part, above all where the spins are disordered. In our test at 300 K, MnF₂, MnO and MnTe, and NiO and Fe₂O₃ with a U, came out at 0.7 to 1.4 times their measured conductivities, but Cr₂O₃ at 3.4 times.", "Wavevectors q are in the reciprocal axes of the conventional cell.", "The remaining notes are on the crystal's structure and ground state.", "A real form can lie above another if it is made at high pressure or temperature. DFT can also misrank two forms, as r²SCAN puts rutile above anatase, and hcp Co above bcc.", "The gap in r²SCAN+U may be too narrow, but a U on Mo or W can also open a gap in a crystal that is really a metal.", "r²SCAN+U can choose the wrong magnetic order, or give one to a crystal that really has none."], "caution": "Some of these results are doubtful; see the notes after them.", "values": {"conductivity_W_per_m_K": null}, "structure": {"cell": {"a": 5.666, "b": 7.728, "c": 5.479}, "sites": [["Ca", "4c", 0.054, 0.25, 0.4831], ["Mo", "4a", 0, 0, 0], ["O", "4c", 0.47, 0.25, 0.5969], ["O", "8d", 0.2102, 0.5517, 0.6932]], "relaxed_in": "r²SCAN+U (U = 2.7 eV on Mo)", "starting_structure": "a measured one from the Crystallography Open Database"}, "ground_state": {"method": "r²SCAN+U", "program": "dft", "energy_above_hull_meV_per_atom": 6, "magnetic_order": "antiferromagnetic", "kind_of_order_is_decided_in_this_method": false}, "notes_on_the_results": {"notes": ["The conductivity isn't settled, since the fitted force constants miss the cubic forces by 46.3%, where the limit is 25%. That is a failure of the fit, which in a magnet or a metal can come of the electrons changing their state as the atoms move.", "The solution itself came to 3.70 W/(m K), as a mean over directions. That and the figures below may be far off, and count as no values. The force constants were fitted to the forces in 70 randomly displaced supercells, with Born charges found by perturbation theory with PBEsol+U, on the crystal as relaxed in that.", "By direction, the solution came to 3.65 W/(m K) along a, 3.69 along b and 3.78 along c.", "The heat capacity is 3.24 MJ/(m³ K). In displacements as large as classical thermal motion's, the cubic forces are 25% of the harmonic ones. The strongest bonds set that figure, which says little of a loosely held atom. Over all the modes, most of which carry little heat, the phonons' widths are on average 4.0% of their frequencies. Four-phonon collisions make 8% of the scattering of those that carry the heat.", "Half of the heat is carried by phonons below 88 cm⁻¹, and nine tenths below 256, in a spectrum that reaches 776. Half is carried by free paths of over 11 nm, in modes that hold 0.95% of the heat capacity. Half is carried by phonons that are faster than 3.4 km/s, and half by those that live longer than 2.9 ps. These medians follow whichever modes still carry the heat, so more scattering can raise them.", "By frequency, in steps of 50 cm⁻¹ from zero, the shares of the heat are 20, 40, 17, 8, 5, 4 and 2%, with 5% above 350. By branch, counted from the lowest at each wavevector, the first 6 carry 22, 19, 25, 5, 3 and 1%, and the other 54 together 25%.", "These are the 8 modes with the largest shares of the heat on this mesh of 315 wavevectors, each with its number of equivalent wavevectors, its frequency, speed and lifetime, and their joint share: branch 3 at q = (0, 0, 1/9), ×2, 48 cm⁻¹, 7.0 km/s, 16 ps, 4.3%; branch 3 at q = (1/7, 0, 0), ×2, 63 cm⁻¹, 7.3 km/s, 8.6 ps, 3.4%; branch 3 at q = (0, 1/5, 1/9), ×4, 77 cm⁻¹, 6.7 km/s, 5.3 ps, 2.8%; branch 3 at q = (1/7, 1/5, 0), ×4, 88 cm⁻¹, 7.0 km/s, 4.6 ps, 2.8%; branch 3 at q = (1/7, 0, 1/9), ×4, 82 cm⁻¹, 7.2 km/s, 4.0 ps, 2.4%; branch 3 at q = (0, 1/5, 0), ×2, 65 cm⁻¹, 7.2 km/s, 5.8 ps, 2.3%; branch 3 at q = (1/7, 1/5, 1/9), ×8, 99 cm⁻¹, 6.1 km/s, 2.9 ps, 2.3%; branch 1 at q = (1/7, 0, 1/9), ×4, 37 cm⁻¹, 3.5 km/s, 12 ps, 1.7%. The modes nearest Γ also stand for the longer waves that the mesh misses, so their shares, and those of the lowest frequencies, depend on the mesh.", "It would be 8% higher without four-phonon scattering, 1% higher with one isotope of each element, and the same by relaxation times. Tunnelling between modes gives 20% of it, or 0.75 W/(m K), which is left out of the shares of the heat above. Tunnelling isn't calculated again for any figure in grains, with one isotope or without four-phonon scattering. Our own correction for the longest sound waves, which phono3py's mesh samples poorly, gives 11% of the conductivity. In grains of 100 nm, whose walls scatter every phonon, it is 3.19 W/(m K), or 86% as much.", "A separate calculation of its harmonic spectrum, by frozen waves, found no imaginary mode at its own wavevectors.", "The remaining notes are on the crystal's structure and ground state.", "The crystal lies 6 meV per atom above another structure of this formula, one from the Materials Project in space group P2_1/c, which starts out like this one and relaxes to a lower minimum.", "Against the structure on which the magnetic orders were first compared, the lowest one's relaxation strains the crystal by up to 2.0% and shifts atoms by up to 0.06 Å."]}, "run_times": {"this_property": ["Drawing of randomly displaced supercells: 2 s on 4 vCPUs (AMD EPYC).", "r²SCAN+U single point, 74 runs (spin-polarised): from 40 s (60 atoms, 12 k-points) to 10 min (100 atoms, 12 k-points) on 16 vCPUs, summing to 3.3 h.", "PBEsol+U single point, 4 runs (20 atoms, spin-polarised): from 8 s (24 k-points, light settings) to 22 s (36 k-points) on 4 vCPUs, summing to 61 s.", "PBEsol+U single point (20 atoms, 180 k-points, spin-polarised): 15 s on 16 vCPUs (AMD EPYC).", "PBEsol+U search for the lowest filling of the orbitals, 2 runs (20 atoms, 18 k-points, spin-polarised, light settings): 7 s to 2.0 min each on 4 vCPUs.", "PBEsol+U relaxation (20 atoms, 36 k-points, spin-polarised, 7 steps): 10 s on 16 vCPUs (AMD EPYC).", "PBEsol+U single point with band energies, 3 runs (20 atoms, 180 k-points, spin-polarised): from 15 s (bands at 9 k-points) to 35 s (bands at 101 k-points) on 16 vCPUs (AMD EPYC), summing to 67 s.", "PBEsol+U DFPT permittivity and Born charges with their ground state (20 atoms, 96 k-points, 384-point k-mesh for the field's response in a reduced basis, spin-polarised): 4.5 min on 16 vCPUs (AMD EPYC).", "phono3py and FourPhonon, phonon Boltzmann transport with three-phonon scattering and randomly sampled four-phonon processes, after a fit of force constants to given forces (20 atoms, 315 three-phonon q-points): 6.0 min on 16 vCPUs (AMD EPYC).", "Together these used 57 vCPU-hours."]}}